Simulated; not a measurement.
{"formula": "FePd3Pt2", "space_group": "P2_1/m", "property": "plasma frequency and Fermi velocity", "method": {"name": "r²SCAN", "program": "The DFT code and BoltzTraP2 26.3.1", "known_error": "In our tests on 28 metals, its plasma frequencies missed the measured ones by 13% in the median and were mostly too high, most of all in the magnets Fe and FeSn, at 1.7 and 2.6 times the measured."}, "notes": ["BoltzTraP2 interpolated the bands from 826 irreducible k-points. The sums over the Fermi surface are at 300 K, without spin–orbit coupling. The plasma frequency is Drude's, unscreened. All electrons are taken to have one mean free path λ, which isn't calculated. Correlations that make electrons heavier are left out.", "These are the figures of the magnetic order that is given, and can change much with that order.", "The remaining notes are on the crystal's structure and ground state.", "r²SCAN puts the magnetic metals Cr, Fe and Co too low in energy beside many of their compounds, so one that has been made can seem unstable, most of all where that element is among its competing phases.", "r²SCAN can give a metal moments that are too large, or that the real one lacks, and can choose the wrong order."], "structure": {"cell": {"a": 7.701, "b": 2.754, "c": 8.319, "beta": 89.96}, "sites": [["Fe", "2e", 0.1271, 0.25, 0.2485], ["Pd", "2e", 0.1184, 0.25, 0.916], ["Pd", "2e", 0.6262, 0.25, 0.2509], ["Pd", "2e", 0.6347, 0.25, 0.5845], ["Pt", "2e", 0.1153, 0.25, 0.589], ["Pt", "2e", 0.6325, 0.25, 0.9109]], "relaxed_in": "r²SCAN", "starting_structure": "a calculated one from the Alexandria database"}, "values": {"plasma_frequency_eV": 5.06, "rms_fermi_velocity_1e5_m_per_s": 4.28, "resistivity_times_mean_free_path_1e-16_ohm_m2": 9.87, "lowest_plasma_frequency_eV": 3.75, "highest_plasma_frequency_eV": 6.44, "resistivity_times_mean_free_path_along_best_axis_1e-16_ohm_m2": 5.87, "resistivity_times_mean_free_path_along_worst_axis_1e-16_ohm_m2": 20.1, "spin_polarisation_of_current_percent": 28}, "ground_state": {"method": "r²SCAN", "program": "dft", "energy_above_hull_meV_per_atom": 28, "magnetic_order": "ferromagnetic"}, "notes_on_the_results": {"notes": ["The plasma frequency is 6.44 eV along b, 4.60 at 4° from c and 3.75 at 4° from the normal to the bc plane, with a root mean square of 5.06.", "The resistivity times λ is 5.87 × 10⁻¹⁶ Ω m² along b, 11.9 at 6° from c and 20.1 at 6° from the normal to the bc plane, with a harmonic mean of 9.87.", "The mean plasma frequency is 4.04 eV for the majority spin and 3.03 eV for the minority spin, which add in squares. In these sums the two spins have 0.22 and 0.56 states per eV and atom, with root-mean-square velocities of 6.45 and 3.03 × 10⁵ m/s. With one relaxation time, the current's spin polarisation is 28%, in favour of the majority spin.", "The remaining notes are on the crystal's structure and ground state.", "The crystal lies 28 meV per atom above another structure of this formula, one built by analogy with a form of Pd₃Pt₂Sb, in space group Cmmm."]}, "run_times": {"this_property": ["r²SCAN single point with band energies, 10 runs (12 atoms, 480 k-points, spin-polarised): from 32 s (bands at 275 k-points) to 97 s (bands at 160 k-points) on 16 vCPUs (Intel Xeon), summing to 11 min.", "BoltzTraP2, band interpolation and Boltzmann transport, 3 runs (12 atoms): from 30 s (34 bands, 118 irreducible k-points) to 35 s (36 bands, 826 irreducible k-points) on 4 vCPUs (AMD EPYC), summing to 95 s.", "Together these used 3.1 vCPU-hours."]}}